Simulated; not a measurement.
{"formula": "SrTa2N4", "space_group": "Cmcm", "property": "band gap under pressure", "method": {"name": "r²SCAN, from cells of slightly less and more volume with the shape and atoms relaxed, at 0 K", "program": "dft", "known_error": "In our tests of r²SCAN on nine mostly stiff crystals without moments, the gap's dE/d ln V was on average 1.0 eV from the measured one and its dE/dP 7 meV per GPa, though a soft crystal's error per GPa can be many times that."}, "notes": ["The slopes leave out spin–orbit coupling, which can change them."], "caution": "Some of these results are doubtful; see the notes after them.", "structure": {"cell": {"a": 3.131, "b": 10.521, "c": 10.651}, "sites": [["Sr", "4c", 0, 0.1102, 0.25], ["Ta", "8f", 0, 0.3648, 0.074], ["N", "4a", 0, 0, 0], ["N", "4c", 0, 0.4245, 0.25], ["N", "8f", 0, 0.2547, 0.6038]], "relaxed_in": "r²SCAN", "starting_structure": "a calculated one from the Alexandria database"}, "values": {"gap_slope_with_pressure_meV_per_GPa": -16.5, "gap_slope_with_log_volume_eV": 3.41, "least_direct_gap_slope_with_log_volume_eV": 3.01, "hydrostatic_bulk_modulus_GPa": 207}, "ground_state": {"method": "r²SCAN", "program": "dft", "energy_above_hull_meV_per_atom": 3, "band_gap_eV": 0.62, "band_gap_with_spin_orbit_eV": 0.61, "magnetic_order": "none"}, "notes_on_the_results": {"notes": ["With 2% less and more volume (steps of 0.02 in ln V), and the shape and atoms relaxed, the pressure changes by +4.32 and −3.95 GPa, which is a bulk modulus of 207 GPa. Each 1% of volume changes a by 0.29%, b by 0.35% and c by 0.36%.", "The r²SCAN gap changes by −68 meV when squeezed and by +68 meV when stretched, so dE/d ln V is 3.41 eV and dE/dP is −16.5 meV per GPa.", "The least direct gap changes by −59 meV when squeezed and by +61 meV when stretched, so its dE/d ln V is 3.01 eV and its dE/dP is −14.5 meV per GPa.", "Its elastic constants didn't settle whether the structure is mechanically stable, and these results are for it with its symmetry kept.", "The remaining notes are on the crystal's structure and ground state.", "At its size, the gap in r²SCAN is typically 20 to 40% too narrow, by our tests, and can be under half the real one."]}, "run_times": {"this_property": ["r²SCAN relaxation in a fixed cell, 6 runs (14 atoms, 240 k-points): from 11 s (3 steps) to 18 s (5 steps) on 16 vCPUs (AMD EPYC), summing to 83 s.", "r²SCAN single point with band energies, 3 runs (14 atoms, 180 k-points, bands at 29 k-points): 12 to 13 s each on 4 vCPUs (AMD EPYC), summing to 37 s.", "Together these used 25 vCPU-minutes."]}}